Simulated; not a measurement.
{"formula": "LaPtGa2Ge", "space_group": "I4mm", "property": "relaxed structure and formation energy", "method": {"name": "r²SCAN", "program": "dft", "known_error": "On alloys and other crystals with few anions or none in our tests, it missed measured formation enthalpies by 0.05 eV per atom and volumes by 1.5% on average. Its competing phases and elements may have used one too. Put on one zero, their energies agreed within 0.13 meV per atom in nine of ten, but about one magnetic run in fifty ended in another state."}, "notes": ["A learned potential took the relaxation's first steps, and DFT finished it. No distortion of lower symmetry was looked for, except any that an order of spins or orbitals brings, so the crystal may be unstable against one.", "The values with spin–orbit coupling rest on a further run, with no atom moved. All the others leave it out.", "The hull is built from a list of measured and predicted phases of these elements, in the same method. Most of those were relaxed by a learned potential and then loosely by DFT, which in a few left the potential's cell as it was.", "In our tests the cohesive energies of 22 transition metals missed by 0.4 eV per atom on average, and a compound carries its elements' errors in proportion.", "The states at the Fermi level are averaged over about 0.1 eV.", "The formation energy is relative to double hcp La, fcc Pt, α-Ga and diamond Ge.", "Our list of phases has no other structure of this formula, so none was compared."], "values": {"formation_energy_eV_per_atom": -0.932, "energy_above_hull_meV_per_atom": 0, "cohesive_energy_eV_per_atom": 4.77, "band_gap_eV": 0.0, "states_at_fermi_level_per_eV_per_atom": 0.27, "unenhanced_sommerfeld_coefficient_mJ_per_K2_per_mol_of_atoms": 0.63, "density_g_per_cm3": 9.0, "volume_Å3_per_atom": 20.14, "magnetic_order": "none", "formation_energy_with_spin_orbit_eV_per_atom": -0.925, "band_gap_with_spin_orbit_eV": 0.0, "states_at_fermi_level_with_spin_orbit_per_eV_per_atom": 0.27, "dimensions_of_bonding": 3, "is_polar": true, "nearest_neighbours_Å": {"Pt–Ge": 2.44, "Pt–Ga": 2.48, "La–Ge": 3.2}, "neighbours": {"La": "4 Ge at 3.20 Å, 8 Ga (4 at 3.33 and 4 at 3.52 Å) and 4 Pt at 3.48 Å", "Pt": "1 Ge at 2.44 Å, 4 Ga at 2.48 Å and 4 La at 3.48 Å", "Ga": "2 Pt at 2.48 Å (124° apart), 2 Ge at 2.75 Å, 4 Ga at 3.09 Å and 4 La (2 at 3.33 and 2 at 3.52 Å) [distorted cuboctahedron]", "Ge": "1 Pt at 2.44 Å, 4 Ga at 2.75 Å and 4 La at 3.20 Å"}, "lowest_mixture_of_other_formulas": [{"formula": "LaPtGe2", "space_group": "Cmcm", "share_of_atoms": 0.4, "formation_energy_eV_per_atom": -1.011, "structure_is_by_analogy": true}, {"formula": "LaPtGa3", "space_group": "Cmcm", "share_of_atoms": 0.333, "formation_energy_eV_per_atom": -0.922, "structure_is_by_analogy": true}, {"formula": "LaPtGa6", "space_group": "P4/mmm", "share_of_atoms": 0.267, "formation_energy_eV_per_atom": -0.648, "structure_is_by_analogy": true}], "energy_above_that_mixture_meV_per_atom": -47}, "structure": {"cell": {"a": 4.372, "c": 10.539}, "sites": [["La", "2a", 0, 0, 0], ["Pt", "2a", 0, 0, 0.3484], ["Ga", "4b", 0, 0.5, 0.238], ["Ge", "2a", 0, 0, 0.58]], "relaxed_in": "r²SCAN", "before_relaxation": {"source": "a guess, made by putting other elements into another crystal's structure, and relaxing or resizing it with learned potentials", "space_group": "I4mm", "cell": {"a": 4.379, "c": 10.473}, "sites": [["La", "2a", 0, 0, 0], ["Pt", "2a", 0, 0, 0.3517], ["Ga", "4b", 0, 0.5, 0.2394], ["Ge", "2a", 0, 0, 0.5853]]}}, "notes_on_the_results": {"notes": ["The relaxed crystal is itself among the listed phases, one built by analogy with a form of LaPtAl₂Ge.", "No lower state came from starting with parallel or opposed spins."]}, "run_times": {"relaxation_and_ground_state": ["The learned potential PET-MAD, first guess at the structure, which DFT may not use (5 atoms): 17 s on 4 vCPUs (AMD EPYC).", "r²SCAN single point, 11 runs: from 5 s (5 atoms, 8×8×8 k-mesh, light settings) to 35 s (10 atoms, 216 k-points, spin-polarised, light settings) on 4 vCPUs (AMD EPYC), summing to 2.1 min.", "r²SCAN single point (10 atoms, 256 k-points, spin-polarised, light settings): 21 s on 16 vCPUs (AMD EPYC).", "r²SCAN relaxation, 2 runs (5 atoms): 10 s (400 k-points, 5 steps) and 22 s (864 k-points, 3 steps) on 4 vCPUs (AMD EPYC).", "r²SCAN single point with band energies (5 atoms, 512 k-points, bands at 199 k-points): 20 s on 4 vCPUs (AMD EPYC).", "r²SCAN single point with density of states (5 atoms, 243 k-points, 1,944-point k-mesh for the density of states): 15 s on 4 vCPUs (AMD EPYC).", "r²SCAN+SOC single point with density of states (5 atoms, 243 k-points, 1,944-point k-mesh for the density of states): 19 s on 16 vCPUs (AMD EPYC).", "Together these used 25 vCPU-minutes."]}}